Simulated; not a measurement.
{"material": "amorphous SiO₂/largely crystalline HfO₂ with an oxide layer of 75% Y and 25% Nb", "family": "dipole layers between amorphous silica and largely crystalline hafnia", "design": {"dopant": "Nb", "codopant": "Y", "share": 75}, "added_cations_1e14_per_cm2": {"Nb": 1.81, "Y": 5.44}, "method": "Learned potentials made this structure. NEP89 quenched the two films, and PET-MAD relaxed them, and then, with every mass set to 25 u, melted the middle of the stack at 5000 K, held it at 3200 K for 4.5 ps, cooled it to 1400 K in 9 ps and then to 100 K, and relaxed it. r²SCAN at 500 eV (PAW, Γ point, dipole correction) then relaxed it for up to 12 steps, towards 0.12 eV/Å. Atoms tagged 0 stayed where the potentials put them, and those tagged 2 moved as one body. The undoped stacks' and crystalline oxides' values were calculated beforehand in the DFT code, with the same PAW files. A threshold shift is the vacuum step of a blank, which is the same stack with a layer of HfO₂, less this stack's.", "check_against_measurements": "This method missed its check: for six elements, differences between mean shifts were 0.32 V off, where 0.25 was allowed and predicting no change gives 0.44. That supports a large change's direction, and not its size. The other quantities are unchecked. No measured shift was compared for Nb. Measured with Y alone, in other stacks: −0.14 V for 0.1 nm of its oxide, and −0.22 V for 0.7 nm (Zheng et al., IEEE Transactions on Electron Devices, 2022).", "limits": "There is no silicon channel, gate metal or fixed charge, and the layer was put at the interface by hand. The potentials have no explicit long-range electrostatics. PET-MAD's energies favour large dipoles more than r²SCAN's do, so it probably exaggerates differences between layers. The slab's free faces can set its gap. The melt's height is fixed by an assumed volume for each oxide, which the added thickness mostly repeats.", "note": "This is one small glass. Its step scatters from glass to glass by 0.6 to 1.2 V, depending on the layer, so only the mean of many is a prediction. A state's shares are as the DFT code divides it among the atoms, and another division would give other shares.", "zero_of_the_shifts": "The blank only adds HfO₂ to HfO₂, which should shift nothing, yet its vacuum step lies 0.26 ± 0.05 V from that of the stack with no layer, for an unknown cause. So the zero of these shifts is unsure by about that much, and those from the blank were mostly more negative than the measured ones.", "threshold_shift_of_all_cells_V": {"mean": -0.374, "standard_error": 0.071, "cells": 128, "mean_from_the_stack_with_no_layer": -0.109}, "r2SCAN": {"vacuum_step_hafnia_less_silica_eV": -1.411, "slab_gap_eV": 3.695, "highest_filled_state_shares": {"O": 0.95, "Si": 0.0, "Hf": 0.05, "Y": 0.0, "Nb": 0.0}, "lowest_empty_state_shares": {"O": 0.34, "Si": 0.0, "Hf": 0.15, "Y": 0.03, "Nb": 0.48}, "threshold_shift_V": 0.663, "largest_force_left_eV_per_angstrom": 0.375, "dopants": {"Nb": {"effective_coordination_number": 4.38, "oxygen_bond_angstrom": 1.901, "share_of_its_oxygens_on_Si": 0.11, "share_of_its_oxygens_on_Hf": 0.67}, "Y": {"effective_coordination_number": 5.15, "oxygen_bond_angstrom": 2.268, "share_of_its_oxygens_on_Si": 0.56, "share_of_its_oxygens_on_Hf": 0.52}}, "Si_O_Si_bridges": 41, "oxygens_on_one_Si": 14, "O_O_bonds": 0}, "structure_from_the_learned_potentials": {"cell_angstrom": [10.5, 10.5, 29.0], "elements": "O Si Si O Si Si O O O O O O O O Si Si O Si O O Si O Si O O O O O O O O O Si Si Si Si O Si O O O O O O O O O Si Si Si O O Si O Si Si Si O O Si O Si O O O O O O O O Si O O O O Hf O Hf Hf O O Hf O O Hf O O O O O O O O O Hf O O O O Hf Hf O Hf Hf Hf O O Hf O Hf O O Hf Hf Hf O Hf O Hf Hf O Hf O O O O O O O O O O O O Hf O O Hf O O Hf Hf O O O O O Y Nb O Y O O O O O Y O O Y O Nb Y Y O O", "tags": "0011110101001001111010101000011110000011100111111000010001011110000010012121122121112112222211121212122112222122222112121111111221211112222112121111111111111111111111", "positions_angstrom": [[3.792, 8.636, 7.52], [7.759, 6.128, 5.787], [9.764, 1.128, 9.287], [4.662, 0.133, 11.699], [10.448, 8.744, 8.77], [2.221, 9.044, 10.848], [2.529, 9.743, 5.591], [4.101, 4.859, 9.68], [0.84, 8.974, 7.394], [9.544, 7.403, 8.763], [9.82, 1.981, 7.923], [0.315, 0.647, 5.903], [0.946, 8.525, 9.997], [5.934, 2.507, 5.497], [5.158, 8.145, 8.261], [6.65, 9.887, 13.666], [3.676, 7.087, 14.244], [3.194, 0.949, 8.931], [5.855, 5.308, 11.355], [5.305, 6.587, 7.879], [1.397, 4.277, 14.717], [7.894, 6.068, 7.398], [5.148, 3.995, 10.66], [7.062, 10.428, 5.451], [0.618, 3.617, 10.578], [6.581, 5.103, 5.339], [7.075, 1.338, 7.649], [5.059, 8.904, 5.214], [7.426, 7.683, 5.378], [5.33, 8.551, 9.85], [3.026, 7.752, 11.372], [2.684, 0.438, 14.164], [9.475, 3.643, 10.597], [0.003, 4.905, 5.926], [1.467, 10.311, 6.676], [2.9, 5.617, 5.72], [6.392, 8.9, 7.519], [5.436, 4.038, 5.804], [4.397, 3.383, 11.941], [6.716, 9.2, 12.157], [6.533, 0.354, 9.947], [0.161, 3.307, 5.773], [8.515, 2.015, 5.6], [6.048, 2.942, 9.799], [2.122, 4.704, 13.363], [0.634, 1.076, 10.16], [2.857, 2.302, 9.786], [1.429, 0.609, 13.096], [6.093, 1.535, 8.928], [7.073, 1.446, 6.03], [10.377, 5.223, 7.525], [4.625, 1.343, 8.228], [3.629, 8.592, 5.884], [8.926, 4.928, 9.705], [6.535, 8.962, 5.88], [9.963, 1.967, 6.303], [4.356, 5.309, 8.144], [1.608, 9.781, 12.171], [9.2, 5.596, 5.205], [1.551, 2.295, 10.726], [3.009, 10.102, 9.83], [5.768, 9.774, 10.9], [9.467, 10.059, 8.992], [1.372, 5.433, 5.252], [4.016, 4.548, 5.133], [2.956, 5.472, 7.346], [5.168, 4.098, 7.42], [2.117, 0.875, 7.749], [5.134, 9.83, 14.332], [3.246, 7.139, 5.312], [9.157, 5.873, 8.378], [6.893, 1.004, 13.663], [4.275, 7.528, 23.867], [1.73, 5.501, 15.845], [0.778, 10.342, 23.822], [4.955, 8.066, 18.353], [3.986, 9.138, 19.899], [0.777, 3.722, 22.332], [4.278, 8.974, 22.345], [6.011, 3.922, 18.096], [6.029, 5.137, 21.85], [2.277, 5.076, 19.501], [7.88, 3.939, 20.172], [9.017, 9.785, 17.658], [4.276, 3.721, 22.334], [3.69, 6.325, 18.265], [2.787, 1.093, 18.077], [6.029, 10.387, 21.86], [0.776, 5.087, 23.807], [7.775, 10.341, 23.822], [7.779, 5.088, 23.807], [2.527, 5.136, 21.851], [0.851, 5.992, 18.625], [0.316, 0.666, 16.273], [2.307, 10.258, 19.58], [7.774, 2.284, 23.863], [3.728, 8.332, 16.588], [7.774, 7.528, 23.866], [1.312, 8.781, 15.138], [6.026, 6.384, 23.437], [6.575, 3.762, 16.076], [4.275, 2.282, 23.865], [0.777, 8.975, 22.347], [3.58, 6.19, 16.19], [6.41, 0.305, 19.869], [2.528, 2.607, 22.05], [9.527, 7.861, 22.056], [7.777, 8.975, 22.346], [9.526, 10.387, 21.866], [6.146, 4.994, 19.756], [6.026, 7.86, 22.054], [2.526, 10.388, 21.863], [9.526, 6.382, 23.437], [9.525, 1.14, 23.446], [2.526, 6.383, 23.437], [0.725, 9.191, 20.277], [9.597, 2.875, 19.629], [0.777, 2.284, 23.862], [9.488, 10.068, 19.597], [6.026, 1.136, 23.444], [4.848, 1.491, 19.735], [3.311, 8.987, 14.773], [8.03, 2.282, 16.068], [10.159, 3.357, 17.792], [0.802, 3.76, 20.259], [4.836, 4.814, 15.73], [0.339, 1.17, 19.306], [9.526, 2.608, 22.052], [4.281, 10.34, 23.819], [5.374, 2.012, 16.546], [4.278, 5.087, 23.808], [6.168, 6.874, 19.337], [9.565, 7.589, 16.267], [1.416, 9.249, 17.944], [1.258, 2.163, 17.211], [9.528, 5.136, 21.85], [6.025, 2.608, 22.051], [7.775, 3.723, 22.333], [2.527, 7.862, 22.055], [4.304, 4.141, 20.11], [4.362, 2.63, 18.246], [2.527, 1.138, 23.445], [7.925, 5.45, 16.424], [0.777, 7.528, 23.866], [10.452, 1.002, 13.505], [6.003, 9.912, 18.152], [2.587, 3.664, 18.086], [10.206, 5.464, 16.886], [7.694, 7.275, 15.762], [7.334, 6.879, 14.033], [8.893, 2.436, 14.026], [8.858, 2.178, 10.169], [8.158, 1.265, 19.544], [10.264, 4.217, 14.808], [1.912, 2.92, 15.482], [9.0, 3.85, 12.115], [4.458, 1.556, 13.202], [6.159, 7.594, 16.692], [7.621, 9.331, 14.892], [7.502, 5.293, 12.665], [7.028, 3.845, 14.102], [0.237, 9.329, 16.571], [3.552, 5.924, 12.356], [7.089, 0.402, 16.458], [7.765, 9.242, 20.268], [2.054, 1.895, 12.222]]}, "structure_after_r2SCAN": {"cell_angstrom": [10.5, 10.5, 29.0], "elements": "O Si Si O Si Si O O O O O O O O Si Si O Si O O Si O Si O O O O O O O O O Si Si Si Si O Si O O O O O O O O O Si Si Si O O Si O Si Si Si O O Si O Si O O O O O O O O Si O O O O Hf O Hf Hf O O Hf O O Hf O O O O O O O O O Hf O O O O Hf Hf O Hf Hf Hf O O Hf O Hf O O Hf Hf Hf O Hf O Hf Hf O Hf O O O O O O O O O O O O Hf O O Hf O O Hf Hf O O O O O Y Nb O Y O O O O O Y O O Y O Nb Y Y O O", "tags": "0011110101001001111010101000011110000011100111111000010001011110000010012121122121112112222211121212122112222122222112121111111221211112222112121111111111111111111111", "positions_angstrom": [[3.792, 8.636, 7.52], [7.759, 6.128, 5.787], [9.709, 1.1, 9.259], [4.672, 0.388, 11.626], [10.438, 8.761, 8.768], [2.224, 9.12, 10.824], [2.529, 9.743, 5.591], [4.163, 4.932, 9.702], [0.84, 8.974, 7.394], [9.59, 7.384, 8.797], [9.82, 1.981, 7.923], [0.315, 0.647, 5.903], [0.878, 8.678, 10.054], [5.934, 2.507, 5.497], [5.158, 8.145, 8.261], [6.297, 10.032, 13.506], [3.273, 7.408, 13.99], [3.195, 1.001, 8.912], [6.229, 5.313, 11.144], [5.305, 6.587, 7.879], [0.794, 4.845, 14.242], [7.894, 6.068, 7.398], [5.282, 4.11, 10.657], [7.062, 10.428, 5.451], [0.513, 3.643, 10.36], [6.581, 5.103, 5.339], [7.075, 1.338, 7.649], [5.059, 8.904, 5.214], [7.426, 7.683, 5.378], [5.266, 8.611, 9.827], [3.019, 7.802, 11.234], [2.374, 0.832, 14.158], [9.381, 3.596, 10.501], [0.003, 4.905, 5.926], [1.467, 10.311, 6.676], [2.9, 5.617, 5.72], [6.392, 8.9, 7.519], [5.436, 4.038, 5.804], [4.415, 3.669, 11.958], [6.539, 9.27, 12.094], [6.559, 0.352, 9.888], [0.161, 3.307, 5.773], [8.515, 2.015, 5.6], [6.02, 2.929, 9.812], [1.714, 5.044, 12.951], [0.6, 1.086, 10.109], [2.819, 2.389, 9.683], [1.272, 0.824, 12.93], [6.091, 1.559, 8.92], [7.073, 1.446, 6.03], [10.377, 5.223, 7.525], [4.625, 1.343, 8.228], [3.629, 8.592, 5.884], [8.856, 4.922, 9.672], [6.535, 8.962, 5.88], [9.963, 1.967, 6.303], [4.356, 5.309, 8.144], [1.778, 9.892, 12.23], [9.2, 5.596, 5.205], [1.482, 2.377, 10.564], [3.015, 10.175, 9.832], [5.663, 9.879, 10.823], [9.418, 10.044, 8.933], [1.372, 5.433, 5.252], [4.016, 4.548, 5.133], [2.956, 5.472, 7.346], [5.168, 4.098, 7.42], [2.117, 0.875, 7.749], [4.781, 10.052, 14.18], [3.246, 7.139, 5.312], [9.157, 5.873, 8.378], [6.702, 1.125, 13.654], [3.609, 7.988, 23.348], [1.354, 5.862, 15.442], [0.112, 10.802, 23.303], [4.385, 8.408, 17.977], [3.338, 9.523, 19.436], [0.111, 4.183, 21.813], [3.612, 9.434, 21.826], [5.28, 4.229, 17.553], [5.363, 5.598, 21.332], [1.74, 5.361, 19.047], [7.178, 4.37, 19.637], [8.346, 10.16, 17.224], [3.61, 4.182, 21.816], [3.334, 6.522, 17.92], [2.112, 1.411, 17.476], [5.363, 10.848, 21.342], [0.11, 5.548, 23.288], [7.109, 10.802, 23.303], [7.113, 5.549, 23.288], [1.861, 5.596, 21.332], [0.487, 6.511, 18.182], [-0.562, 1.103, 15.722], [1.686, 10.648, 19.048], [7.108, 2.744, 23.344], [3.068, 8.653, 16.339], [7.108, 7.989, 23.347], [0.783, 9.174, 14.75], [5.36, 6.844, 22.918], [6.181, 4.077, 15.628], [3.609, 2.742, 23.346], [0.111, 9.436, 21.829], [3.265, 6.453, 15.821], [5.772, 0.724, 19.37], [1.862, 3.068, 21.531], [8.861, 8.321, 21.537], [7.111, 9.435, 21.827], [8.86, 10.848, 21.347], [5.418, 5.382, 19.199], [5.36, 8.321, 21.536], [1.86, 10.849, 21.344], [8.86, 6.843, 22.918], [8.859, 1.601, 22.928], [1.86, 6.844, 22.918], [0.089, 9.652, 19.776], [8.898, 3.331, 19.125], [0.111, 2.744, 23.343], [8.852, 10.502, 19.091], [5.36, 1.597, 22.925], [4.202, 1.866, 19.067], [2.839, 9.288, 14.494], [7.538, 2.596, 15.928], [9.54, 3.858, 17.333], [0.145, 4.18, 19.742], [4.372, 5.05, 15.047], [-0.326, 1.637, 18.718], [8.86, 3.069, 21.533], [3.615, 10.8, 23.3], [4.772, 2.314, 15.801], [3.612, 5.548, 23.289], [5.706, 7.274, 18.892], [8.972, 7.936, 15.95], [0.653, 9.711, 17.443], [0.496, 2.502, 16.772], [8.862, 5.596, 21.331], [5.359, 3.069, 21.532], [7.109, 4.183, 21.814], [1.861, 8.322, 21.536], [3.633, 4.5, 19.686], [3.715, 2.887, 17.503], [1.861, 1.599, 22.926], [7.439, 5.716, 16.227], [0.111, 7.988, 23.347], [10.227, 1.084, 13.056], [5.395, 10.223, 17.684], [1.971, 3.976, 17.508], [9.798, 5.959, 16.514], [7.052, 7.478, 15.486], [6.737, 6.94, 13.82], [8.758, 2.502, 13.954], [8.759, 2.133, 10.094], [7.493, 1.701, 19.031], [9.682, 5.212, 14.223], [0.758, 3.337, 14.946], [8.985, 3.74, 12.037], [4.295, 1.827, 13.192], [5.363, 7.639, 16.232], [7.214, 9.426, 14.742], [7.803, 5.493, 12.557], [6.963, 4.021, 13.796], [-0.458, 9.701, 16.03], [3.481, 5.992, 12.286], [6.57, 0.706, 16.066], [7.122, 9.691, 19.766], [1.989, 2.064, 12.076]]}, "run_times": ["melt and quench of 2 cells with the learned potential PET-MAD, 64 runs (166 atoms): 2,129 to 5,341 s each on 4 vCPUs (AMD EPYC, Intel Xeon).", "r²SCAN relaxation, 128 runs (166 atoms): 112 to 781 s each on 16 vCPUs (AMD EPYC, Intel Xeon).", "HSE06 single point, 4 runs (166 atoms): 390 to 720 s each on 16 vCPUs (AMD EPYC, Intel Xeon)."]}